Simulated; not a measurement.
{"formula": "C8H9N3S", "space_group": "P2_1", "property": "relaxed structure and formation energy", "method": {"name": "r²SCAN+rVV10", "program": "dft", "known_error": "On molecular and organic crystals with hydrogen in our tests, none with a Hubbard U, it put 14 formation energies 0.1 eV per atom below their measured enthalpies, and made volumes 5% too small, on average. Its competing phases and elements may have used any of our builds. Put on one zero, their energies agreed within 0.13 meV per atom in nine of ten, but about one magnetic run in fifty ended in another state."}, "notes": ["A learned potential took the relaxation's first steps, and DFT finished it. No distortion of lower symmetry was looked for, except any that an order of spins or orbitals brings, so the crystal may be unstable against one.", "The hull is built from a list of measured and predicted phases of these elements, in the same method. Most of those were relaxed by a learned potential and then loosely by DFT, which in a few left the potential's cell as it was.", "The formation energy leaves out zero-point energy, which matters with so much hydrogen, and in our tests those of compounds rich in N–H bonds lay 0.06 to 0.19 eV per atom below their measured enthalpies.", "The cohesive energy is relative to free atoms, and not to free molecules.", "An organic compound can lie far above the hull and still keep, since its bonds change only over high barriers.", "The groups are judged by their atoms' distances, and leave out bonds to metals.", "A label such as C1 counts that element's sites, in the structure's order.", "The formation energy is relative to graphite, H₂ molecules, N₂ molecules and orthorhombic S₈.", "Our list of phases has no other structure of this formula, so none was compared.", "In a crystal of molecules, the gap in r²SCAN+rVV10 was typically 35 to 45% narrower than by G₀W₀ in our tests."], "values": {"formation_energy_eV_per_atom": -0.023, "energy_above_hull_meV_per_atom": 202, "cohesive_energy_eV_per_atom": 4.79, "band_gap_eV": 3.71, "gap_is_direct": false, "least_direct_gap_eV": 3.75, "density_g_per_cm3": 1.54, "volume_Å3_per_atom": 9.19, "magnetic_order": "none", "covalent_groups_of_non_metals_per_formula_unit": {"C8H9N3S": 1}, "dimensions_of_bonding": 0, "is_polar": true, "nearest_neighbours_Å": {"H–N": 1.02, "C–H": 1.08, "C–N": 1.3, "C–C": 1.39, "C–S": 1.74}, "neighbours": {"C1, C4 and C7": "1 H at 1.08 Å and 2 C at 1.39 to 1.40 Å (C–C–C 118 to 122°)", "C2": "2 C at 1.39 and 1.41 Å (122° apart) and 1 S at 1.74 Å", "C3": "1 N at 1.38 Å and 2 C at 1.40 and 1.41 Å", "C5": "2 N at 1.30 and 1.36 Å (124° apart) and 1 S at 1.75 Å", "C6": "3 C (1 at 1.39, 1 at 1.40 and 1 at 1.50 Å)", "C8": "3 H at 1.09 Å and 1 C at 1.50 Å", "H1, H2, H3, H6, H8 and H9": "1 C at 1.08 to 1.09 Å", "H4 and H7": "1 N at 1.02 Å, facing 1 N at 2.07 to 2.08 Å (N–H···N 139 to 154°)", "H5": "1 N at 1.02 Å, facing 1 N at 2.29 Å (N–H···N 144°)", "N1": "2 C at 1.30 and 1.38 Å (110° apart)", "N2": "1 H at 1.02 Å, 1 C at 1.36 Å and 1 N at 1.41 Å (C–N–N 116°)", "N3": "2 H at 1.02 Å (111° apart) and 1 N at 1.41 Å", "S": "2 C at 1.74 and 1.75 Å (88° apart)"}, "lowest_mixture_of_other_formulas": [{"formula": "(NH4)2S", "space_group": "Fm-3m", "share_of_atoms": 0.524, "formation_energy_eV_per_atom": -0.377, "structure_is_from": "OQMD"}, {"formula": "C", "share_of_atoms": 0.357}, {"formula": "C3H6N6", "space_group": "P2_1/c", "share_of_atoms": 0.119, "formation_energy_eV_per_atom": -0.23}], "energy_above_that_mixture_meV_per_atom": 202}, "measured": ["Measured at 113 K: a = 3.893 Å, b = 7.312 Å, c = 14.137 Å and β = 93.42° (Liu et al., Acta Crystallographica E, 2011; COD 2230662). The relaxed volume is 4.0% smaller. In the measured cell, the relaxed fractional coordinates put every atom but H within 0.07 Å of its measured place, and every H within 0.22 Å. A measured place of H is often rough, above all where it was found with X-rays, which hardly see H and put it too near the atom that it is bonded to.", "Measured: volume 9.56 Å³/atom (113 K, diffraction)."], "structure": {"cell": {"a": 3.831, "b": 7.248, "c": 13.902, "beta": 92.13}, "sites": [["C", "2a", 0.0228, 0, 0.1353], ["C", "2a", 0.0583, 0.0703, 0.228], ["C", "2a", 0.0584, 0.7488, 0.7488], ["C", "2a", 0.1314, 0.6125, 0.935], ["C", "2a", 0.149, 0.1667, 0.3948], ["C", "2a", 0.2172, 0.8609, 0.82], ["C", "2a", 0.2502, 0.7888, 0.9126], ["C", "2a", 0.3484, 0.0492, 0.7955], ["H", "2a", 0.1151, 0.8631, 0.1182], ["H", "2a", 0.1579, 0.5619, 1.0083], ["H", "2a", 0.1536, 0.1285, 0.7535], ["H", "2a", 0.2769, 0.305, 0.5152], ["H", "2a", 0.3115, 0.5952, 0.4528], ["H", "2a", 0.3747, 0.8724, 0.9687], ["H", "2a", 0.3442, 0.9775, 0.5863], ["H", "2a", 0.4189, 0.127, 0.8606], ["H", "2a", 0.421, 0.5397, 0.2484], ["N", "2a", 0.0032, 0.8, 0.6537], ["N", "2a", 0.2239, 0.1741, 0.4913], ["N", "2a", 0.4541, 0.0367, 0.528], ["S", "2a", 0.2437, 0.9658, 0.3305]], "relaxed_in": "r²SCAN+rVV10", "before_relaxation": {"source": "a measured one from the Crystallography Open Database", "space_group": "P2_1", "cell": {"a": 3.893, "b": 7.312, "c": 14.137, "beta": 93.42}, "sites": [["C", "2a", 0.0274, 0, 0.1371], ["C", "2a", 0.0572, 0.0673, 0.2291], ["C", "2a", 0.0612, 0.7429, 0.7482], ["C", "2a", 0.1289, 0.612, 0.9319], ["C", "2a", 0.1412, 0.1614, 0.3938], ["C", "2a", 0.2191, 0.8534, 0.8188], ["C", "2a", 0.2476, 0.7839, 0.9104], ["C", "2a", 0.3518, 0.0419, 0.7952], ["H", "2a", 0.1107, 0.882, 0.1221], ["H", "2a", 0.1549, 0.5695, 0.9954], ["H", "2a", 0.1704, 0.1105, 0.7596], ["H", "2a", 0.261, 0.2723, 0.5172], ["H", "2a", 0.347, 0.5797, 0.4572], ["H", "2a", 0.352, 0.857, 0.9597], ["H", "2a", 0.361, 0.9717, 0.5774], ["H", "2a", 0.419, 0.1072, 0.8539], ["H", "2a", 0.4482, 0.5299, 0.2433], ["N", "2a", 0.0101, 0.793, 0.6529], ["N", "2a", 0.211, 0.1646, 0.4903], ["N", "2a", 0.4465, 0.0294, 0.5258], ["S", "2a", 0.2428, 0.9635, 0.331]]}}, "notes_on_the_results": {"notes": ["The strongest bonds, judged by their lengths, form separate C₈H₉N₃S groups, and the shortest contact between those is H–N at 2.07 Å. Between atoms other than H it is N–N at 2.92 Å.", "No moments survive from a start with parallel spins.", "The band gap is indirect, from the zone-boundary point k = (0, 0, 0.5) to a point near k = (0.27, 0.38, −0.25). The least direct gap lies at the zone-boundary point k = (0, 0, 0.5). Here k is in the reciprocal axes of the conventional cell."]}, "run_times": {"relaxation_and_ground_state": ["The learned potential PET-MAD, first guess at the structure, which DFT may not use (42 atoms): 24 s on 4 vCPUs (AMD EPYC).", "r²SCAN+rVV10 single point (42 atoms, 24 k-points, spin-polarised): 21 s on 16 vCPUs (Intel Xeon).", "r²SCAN+rVV10 relaxation, 2 runs (42 atoms): 27 s (112 k-points, 2 steps) and 51 s (24 k-points, 14 steps) on 16 vCPUs (Intel Xeon).", "r²SCAN+rVV10 single point with band energies, 2 runs (42 atoms, 24 k-points): 14 s (bands at 20 k-points) and 18 s (bands at 47 k-points) on 16 vCPUs (Intel Xeon).", "Together these used 37 vCPU-minutes."]}}